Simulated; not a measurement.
{"formula": "C4H18N2O9P2", "space_group": "P-1", "property": "spin–orbit splittings at the band edges", "method": {"name": "r²SCAN with spin–orbit coupling", "program": "dft", "known_error": "In our tests on 11 semiconductors with no atom heavier than tellurium, r²SCAN's split-off energies were typically 5% under the measured ones (in Carrier and Wei, arXiv:cond-mat/0403409), while its gaps are usually too narrow, and its spin splittings have had only one test against measurement (Sakano et al., arXiv:1205.3005)."}, "notes": ["The bands, and so the gap, were made self-consistent with spin–orbit coupling, with no atom moved.", "The crystal has an inversion, which with time reversal keeps every level twofold, so no band's spins are split.", "The remaining notes are on the crystal's structure and ground state.", "In a crystal of molecules, the gap in r²SCAN+rVV10 was typically 35 to 45% narrower than by G₀W₀ in our tests."], "structure": {"cell": {"a": 7.967, "b": 8.691, "c": 8.86, "alpha": 93.07, "beta": 93.03, "gamma": 108.99}, "sites": [["C", "2i", 0.1175, 0.2183, 0.0445], ["C", "2i", 0.132, 0.3846, 0.1145], ["C", "2i", 0.1565, 0.2025, 0.5732], ["C", "2i", 0.1769, 0.3657, 0.6535], ["H", "2i", 0, 0.3816, 0.1464], ["H", "2i", 0.0191, 0.1822, 0.9476], ["H", "2i", 0.0289, 0.1555, 0.5075], ["H", "2i", 0.0629, 0.352, 0.7222], ["H", "2i", 0.0788, 0.127, 0.1273], ["H", "2i", 0.1647, 0.1142, 0.6539], ["H", "2i", 0.1776, 0.4772, 0.0327], ["H", "2i", 0.1757, 0.4545, 0.5705], ["H", "2i", 0.23, 0.7482, 0.5279], ["H", "2i", 0.2779, 0.1084, 0.404], ["H", "2i", 0.2827, 0.5338, 0.2838], ["H", "2i", 0.2845, 0.1038, 0.9472], ["H", "2i", 0.2944, 0.3009, 0.3882], ["H", "2i", 0.3236, 0.8308, 0.028], ["H", "2i", 0.3341, 0.301, 0.9116], ["H", "2i", 0.3862, 0.5382, 0.7545], ["H", "2i", 0.388, 0.2457, 0.0839], ["H", "2i", 0.4233, 0.2546, 0.5237], ["P", "2i", 0.3469, 0.853, 0.2777], ["P", "2i", 0.3438, 0.8542, 0.7483], ["O", "2i", 0.1843, 0.7785, 0.6263], ["O", "2i", 0.2141, 0.9406, 0.2782], ["O", "2i", 0.2565, 0.4206, 0.2427], ["O", "2i", 0.2732, 0.9053, 0.8902], ["O", "2i", 0.3409, 0.418, 0.7444], ["O", "2i", 0.3285, 0.721, 0.3868], ["O", "2i", 0.3613, 0.7764, 0.1171], ["O", "2i", 0.4551, 0.7458, 0.7663], ["O", "2i", 0.456, 0.018, 0.6727], ["N", "2i", 0.2923, 0.2186, 0.9933], ["N", "2i", 0.2988, 0.2187, 0.4677]], "relaxed_in": "r²SCAN+rVV10", "starting_structure": "a measured one from the Crystallography Open Database"}, "values": {"r²SCAN_gap_without_the_coupling_eV": 6.19, "r²SCAN_gap_with_the_coupling_eV": 6.19, "valence_top_at": "Γ", "conduction_bottom_at": "Γ", "valence_spin_splitting_meV": 0, "valence_spin_splitting_coefficient_α_eV_Å": 0, "conduction_spin_splitting_meV": 0, "conduction_spin_splitting_coefficient_α_eV_Å": 0}, "ground_state": {"method": "r²SCAN+rVV10", "program": "dft", "energy_above_hull_meV_per_atom": 83, "magnetic_order": "none"}, "notes_on_the_results": {"notes": ["Without the coupling, neither edge is a threefold level that lies clear of the other bands, so no split-off energy is given.", "The remaining notes are on the crystal's structure and ground state.", "Its volume ends 5% smaller than in the measured structure from which it began. The calculation leaves out thermal and zero-point expansion."]}, "run_times": {"this_property": ["r²SCAN single point, 2 runs (70 atoms): 10 s (18 k-points) and 23 s (72 k-points) on 16 vCPUs.", "r²SCAN single point with band energies, 2 runs (70 atoms, 18 k-points): 16 s (bands at 7 k-points) and 43 s (bands at 106 k-points) on 16 vCPUs (Intel Xeon).", "r²SCAN+SOC single point with band energies (70 atoms, 18 k-points, with a search for the band edges over many further k-points): 88 s on 16 vCPUs (Intel Xeon).", "Together these used 48 vCPU-minutes."]}}